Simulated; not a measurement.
{"formula": "K2Y4Sn2S11", "space_group": "P4/ncc", "property": "Bader charges", "method": {"name": "r²SCAN+rVV10, with Bader's analysis of the density", "program": "our DFT code", "known_error": "In our tests on over 100 crystals, our DFT code's and VASP's mean charges of an element differed by 0.01 e in the median, and by about 0.3 e at most, in perchlorates, where our DFT code's match a calculation with all the electrons."}, "notes": ["Sites are numbered by element in the order of the structure's list, and are given only where an element's atoms differ by 0.05 e or more.", "A Bader charge is not an oxidation state: in a salt it's usually smaller, and in an alloy it also counts how the atoms share the space.", "Our own script averages the atoms' charges, and gives any maximum of the density on a bond between two like atoms of a non-metal or metalloid to those atoms.", "The values leave out spin–orbit coupling.", "The remaining notes are on the crystal's structure and ground state.", "The gap in r²SCAN+rVV10 is typically 20 to 30% too narrow, by our tests."], "values": {"mean_charges_e": {"K": 0.86, "Y": 2.03, "Sn": 1.6, "S": -1.18}, "charges_of_unlike_sites_e": {"S1": -1.39, "S2": -0.91, "S3": -1.37, "S4": -1.09}, "mean_basin_volumes_Å3": {"K": 22.8, "Y": 14.3, "Sn": 18.7, "S": 33.7}}, "structure": {"origin_choice": 2, "cell": {"a": 8.599, "c": 28.007}, "sites": [["K", "4c", 0.25, 0.25, 0.1261], ["K", "4c", 0.25, 0.25, 0.3038], ["Y", "16g", 0.0514, 0.644, 0.0549], ["Sn", "8e", 0.75, 0.25, 0.1907], ["S", "4c", 0.25, 0.25, 0.4413], ["S", "8f", 0.1015, 0.8985, 0.25], ["S", "16g", 0.0573, 0.6461, 0.9547], ["S", "16g", 0.0727, 0.5878, 0.1487]], "relaxed_in": "r²SCAN+rVV10", "starting_structure": "a calculated one from the Materials Project"}, "ground_state": {"method": "r²SCAN+rVV10", "program": "our DFT code", "energy_above_hull_meV_per_atom": 21, "magnetic_order": "none"}, "run_times": {"this_property": ["Our DFT code, r²SCAN+rVV10 single point with Bader charges (76 atoms, 18 k-points): 2.0 min on 16 vCPUs (Intel Xeon)."]}}